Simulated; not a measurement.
{"formula": "C13H14N2O6S", "space_group": "P-1", "property": "spin–orbit splittings at the band edges", "method": {"name": "r²SCAN with spin–orbit coupling", "program": "dft", "known_error": "In our tests on 11 semiconductors with no atom heavier than tellurium, r²SCAN's split-off energies were typically 5% under the measured ones (in Carrier and Wei, arXiv:cond-mat/0403409), while its gaps are usually too narrow, and its spin splittings have had only one test against measurement (Sakano et al., arXiv:1205.3005)."}, "notes": ["The bands, and so the gap, were made self-consistent with spin–orbit coupling, with no atom moved.", "The crystal has an inversion, which with time reversal keeps every level twofold, so no band's spins are split.", "Coordinates of k are in the reciprocal axes of the conventional cell.", "The remaining notes are on the crystal's structure and ground state.", "In a crystal of molecules, the gap in r²SCAN+rVV10 was typically 35 to 45% narrower than by G₀W₀ in our tests."], "values": {"r²SCAN_gap_without_the_coupling_eV": 3.54, "r²SCAN_gap_with_the_coupling_eV": 3.54, "valence_top_at": "zone-boundary point k = (0.5, 0, 0.5)", "conduction_bottom_at": "zone-boundary point k = (0.5, 0.5, 0)", "valence_spin_splitting_meV": 0, "valence_spin_splitting_coefficient_α_eV_Å": 0, "conduction_spin_splitting_meV": 0, "conduction_spin_splitting_coefficient_α_eV_Å": 0}, "structure": {"cell": {"a": 6.996, "b": 9.077, "c": 10.402, "alpha": 84.12, "beta": 81.83, "gamma": 77.63}, "sites": [["C", "2i", 0.0067, 0.3561, 0.4688], ["C", "2i", 0.057, 0.2006, 0.7739], ["C", "2i", 0.0608, 0.3439, 0.8058], ["C", "2i", 0.1741, 0.5541, 0.4906], ["C", "2i", 0.181, 0.4082, 0.4586], ["C", "2i", 0.2303, 0.1062, 0.7223], ["C", "2i", 0.2381, 0.3949, 0.7866], ["C", "2i", 0.3011, 0.0439, 0.0476], ["C", "2i", 0.3692, 0.9045, 0.9956], ["C", "2i", 0.4033, 0.941, 0.3513], ["C", "2i", 0.4112, 0.3017, 0.7367], ["C", "2i", 0.41, 0.1571, 0.7036], ["C", "2i", 0.4327, 0.1376, 0.0513], ["H", "2i", 0.0408, 0.793, 0.6526], ["H", "2i", 0.0739, 0.5842, 0.1539], ["H", "2i", 0.0801, 0.8389, 0.2166], ["H", "2i", 0.0749, 0.8516, 0.4947], ["H", "2i", 0.1593, 0.143, 0.4222], ["H", "2i", 0.1469, 0.0795, 0.0851], ["H", "2i", 0.2123, 0.2985, 0.1405], ["H", "2i", 0.2698, 0.8288, 0.9918], ["H", "2i", 0.3208, 0.3358, 0.4274], ["H", "2i", 0.3078, 0.5977, 0.485], ["H", "2i", 0.3617, 0.9192, 0.6618], ["H", "2i", 0.3728, 0.3747, 0.0376], ["H", "2i", 0.4409, 0.2972, 0.1796], ["H", "2i", 0.4502, 0.6602, 0.2785], ["O", "2i", 0.0465, 0.6702, 0.8214], ["O", "2i", 0.2213, 0.9686, 0.6914], ["O", "2i", 0.2506, 0.8874, 0.3758], ["O", "2i", 0.2988, 0.5592, 0.9615], ["O", "2i", 0.3937, 0.6338, 0.7345], ["O", "2i", 0.4083, 0.0777, 0.3685], ["N", "2i", 0.0133, 0.2034, 0.435], ["N", "2i", 0.3607, 0.2838, 0.106], ["S", "2i", 0.2446, 0.5768, 0.8285]], "relaxed_in": "r²SCAN+rVV10", "starting_structure": "a measured one from the Crystallography Open Database"}, "ground_state": {"method": "r²SCAN+rVV10", "program": "dft", "energy_above_hull_meV_per_atom": 169, "magnetic_order": "none"}, "notes_on_the_results": {"notes": ["Without the coupling, neither edge is a threefold level that lies clear of the other bands, so no split-off energy is given."]}, "run_times": {"this_property": ["r²SCAN single point, 2 runs (72 atoms): 15 s (18 k-points) and 27 s (72 k-points) on 16 vCPUs (Intel Xeon).", "r²SCAN single point with band energies, 3 runs (72 atoms, 18 k-points): from 22 s (bands at 15 k-points) to 39 s (bands at 96 k-points) on 16 vCPUs (Intel Xeon), summing to 91 s.", "r²SCAN+SOC single point with band energies (72 atoms, 18 k-points, with a search for the band edges over many further k-points): 38 s on 16 vCPUs (Intel Xeon).", "Together these used 46 vCPU-minutes."]}}